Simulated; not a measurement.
{"material": "rutile TiO₂ with 4 Ga for Ti and 4 Ta for Ti in 8 formula units, in the lowest arrangement found, stress-free", "wanted": "its energy against competing phases", "series": ["rutile TiO₂ with 4 M for Ti and 4 Ta for Ti in 8 formula units, in the lowest arrangement found, stress-free: M changes", "rutile TiO₂ with 4 Ga for Ti in 8 formula units, made neutral, in the lowest arrangement found, stress-free: what makes it neutral changes", "rutile TiO₂ with 4 Ga for Ti and 4 M for Ti in 8 formula units, in the lowest arrangement found, stress-free: M changes", "rutile TiO₂ with n times 1 Ga for Ti and 1 Ta for Ti, in the lowest arrangement found, stress-free: the share changes"], "method": "Plane-wave PAW DFT in VASP 6.6.1 (a patched build, r10), at 0 K and without spin, in a neutral periodic cell, Ga₄Ta₄O₁₆. It has a cutoff of 600 eV, mostly the GW potentials, a correction for Pulay stress, and 16 k-points, moved a quarter of a step off Γ. The learned potential PET-MAD relaxed all 7 distinct arrangements of the added and missing atoms. It then searched for distortions from 188 shaken starts, and PBEsol relaxed its lowest minimum. The arrangements had two searches, of which the second and longer favoured symmetric ones, and replaced the first only if PBEsol put it 3 meV per formula unit lower. As the cell repeats, its added Ga and Ta atoms form an endless network of sites under 4.7 Å apart. Each functional relaxed the atoms and the lattice itself, and went on downhill wherever a vibration at Γ was unstable, alone or with a strain, whose stiffness was taken from the learned potential. So only distortions with this cell's period were tried. Each other phase has its own search and relaxations, in a cell and on a k-mesh of its own. The α-PbO₂-type cell had no test of its vibrations in DFT. HSE06's energies are for the r²SCAN+rVV10 structures, as PBEsol's on a fine k-mesh plus the hybrid's change from it on a coarse one.", "definitions": "A formula unit is that of the undoped host, TiO₂, with its share of any added or missing atoms. Energies have no zero-point or thermal part, and no surfaces. A cell's framework is the bonds of the cations on Ti's sites, up to 1.3 times each one's mean length. The cell counts as its phase while it keeps most of the ideal framework's bonds, gains few others, and keeps roughly its shape, so it may be tilted, distorted, or rebuilt around a dopant. Coordinations are Hoppe's effective ones.", "known_errors": ["Against measurements, where the first method is judged by marks that were set beforehand.", "The enthalpy from undoped rutile to anatase, brookite and α-PbO₂-type TiO₂, in r²SCAN+rVV10, PBEsol, the LDA and HSE06: 3 changes are off by 169%, 287%, 240% and 305% of their mean size (mark 50%); the sign is right in 0, 0, 0 and 0 of 3 (mark 100%). That misses.", "Every method here puts undoped anatase, brookite and α-PbO₂-type TiO₂ below rutile, though all three are measured to lie above it.", "In four cases, finer k-meshes moved these energies by up to 1.5 meV per formula unit (6% of that difference), and HSE06's by up to 4 meV (1% of that one).", "A doped cell is one arrangement, and not an average over them. So the arrangement, and the cell's shape, can decide the sign of a change, and of a trend with the share.", "The learned potential slightly favours polar forms. Of the first 135 cells that were searched again from another seed, two ended lower, by 1 and 4 meV per formula unit. "], "the anatase phase's energy over the rutile one's, in meV per formula unit": {"r²SCAN+rVV10": 66.6, "PBEsol": -8.7, "LDA": 30.2, "HSE06": -39.7, "methods_agree_on_the_sign": "no"}, "the α-PbO₂-type phase's energy over the rutile one's, in meV per formula unit": {"r²SCAN+rVV10": -106.8, "PBEsol": -104.0, "LDA": -119.2, "HSE06": -89.4, "methods_agree_on_the_sign": "yes"}, "changes": {"from": "rutile TiO₂, stress-free", "the anatase phase's energy over the rutile one's, in meV per formula unit": {"r²SCAN+rVV10": 70.9, "PBEsol": 54.1, "LDA": 64.8, "HSE06": 51.6, "methods_agree_on_the_sign": "yes"}, "the α-PbO₂-type phase's energy over the rutile one's, in meV per formula unit": {"r²SCAN+rVV10": -80.2, "PBEsol": -81.6, "LDA": -90.7, "HSE06": -83.2, "methods_agree_on_the_sign": "yes"}}, "each_phase_in_r²SCAN+rVV10": {"rutile": {"space_group": "P-42_1m", "a_b_c_A": [4.625, 4.625, 3.03], "volume_per_formula_unit_A3": 32.4, "mean_bond_A_and_coordination": {"Ga": [1.989, 6.0], "Ta": [1.978, 5.9]}, "framework's_bonds": {"ideal": 48, "lost": 0, "new": 0}, "largest_shift_from_an_ideal_site_A": 0.1, "HSE06_gap_eV": 4.04}, "anatase": {"space_group": "P2/c", "a_b_c_A": [3.817, 3.817, 9.912], "volume_per_formula_unit_A3": 36.1, "mean_bond_A_and_coordination": {"Ga": [1.981, 5.9], "Ta": [1.973, 5.9]}, "framework's_bonds": {"ideal": 48, "lost": 0, "new": 0}, "largest_shift_from_an_ideal_site_A": 0.06, "HSE06_gap_eV": 5.16}, "α-PbO₂-type": {"space_group": "P2/c", "a_b_c_A": [4.587, 5.565, 4.963], "volume_per_formula_unit_A3": 31.67, "mean_bond_A_and_coordination": {"Ga": [1.982, 5.9], "Ta": [1.972, 5.6]}, "framework's_bonds": {"ideal": 48, "lost": 0, "new": 0}, "largest_shift_from_an_ideal_site_A": 0.05, "HSE06_gap_eV": 5.26}}, "run_times": ["a search with the learned potential PET-MAD, 3 runs (24 atoms): 74 to 116 s each on 16 vCPUs (AMD EPYC, Intel Xeon).", "a search with the learned potential PET-MAD, 3 runs (24 atoms): 114 to 228 s each on 32 vCPUs (AMD EPYC).", "PBEsol relaxation in VASP, 7 runs (24 atoms): 74 to 286 s each on 16 vCPUs (AMD EPYC, Intel Xeon).", "PBEsol forces on displaced atoms in VASP, 3 runs (24 atoms): 547 to 932 s each on 16 vCPUs (AMD EPYC, Intel Xeon).", "r²SCAN+rVV10 relaxation in VASP, 3 runs (24 atoms): 541 to 1,130 s each on 16 vCPUs (AMD EPYC).", "PBEsol permittivity and Born charges by perturbation theory in VASP, 3 runs (24 atoms): 497 to 1,044 s each on 16 vCPUs (AMD EPYC).", "r²SCAN+rVV10 forces on displaced atoms in VASP, 5 runs (24 atoms): 433 to 827 s each on 16 vCPUs (AMD EPYC, Intel Xeon).", "r²SCAN+rVV10 forces on a crystal that slides across the grid in VASP, 3 runs (24 atoms): 316 to 689 s each on 16 vCPUs (AMD EPYC, Intel Xeon).", "r²SCAN+rVV10 relaxation under constant forces in VASP (24 atoms): 1,188 s on 16 vCPUs (AMD EPYC).", "r²SCAN+rVV10 levels on a fine mesh in VASP (24 atoms): 519 s on 16 vCPUs (AMD EPYC).", "PBEsol relaxation under constant forces in VASP (24 atoms): 210 s on 16 vCPUs (AMD EPYC).", "PBEsol levels on a fine mesh in VASP, 4 runs (24 atoms): 238 to 360 s each on 16 vCPUs (AMD EPYC).", "LDA relaxation in VASP, 3 runs (24 atoms): 153 to 507 s each on 16 vCPUs (AMD EPYC, Intel Xeon).", "LDA forces on displaced atoms in VASP, 3 runs (24 atoms): 151 to 420 s each on 16 vCPUs (AMD EPYC, Intel Xeon).", "LDA permittivity and Born charges by perturbation theory in VASP (24 atoms): 1,885 s on 16 vCPUs (AMD EPYC).", "LDA relaxation under constant forces in VASP (24 atoms): 181 s on 16 vCPUs (AMD EPYC).", "LDA levels on a fine mesh in VASP (24 atoms): 277 s on 16 vCPUs (AMD EPYC).", "HSE06 single point in VASP, 3 runs (24 atoms): 1,830 to 2,295 s each on 32 vCPUs (AMD EPYC).", "dielectric-dependent hybrid single point in VASP (24 atoms): 576 s on 32 vCPUs (AMD EPYC)."]}